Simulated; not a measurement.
{"title": "HF turning OH into H₂O, with H₂O as the proton's relay, on amorphous InGaZnO₄ with 6.9 OH per nm², with its F going to Zn", "sort": "an anion's removal by an acid", "process": "chemical etching, by neutral molecules or atoms in a vacuum, with no ions, light or solvent", "equation": "*Zn + *OH + HF(g) + H₂O(g) → *Zn–F + H₂O(g) + H₂O(g)", "notation": "A star marks an atom that is bound to the rest of the solid, a dot a dangling bond, and (g) one molecule or atom in the gas.", "surface": "amorphous InGaZnO₄ with 6.9 OH per nm².", "molecules": ["HF, hydrogen fluoride", "H₂O, water"], "series": [{"series": "A molecule parts over two of the surface's atoms (the proton's relay: H₂O; the surface: amorphous InGaZnO₄ with 6.9 OH per nm²; the atoms to which its halves are drawn: Zn and OH)", "what_changes": "the etchant", "here": "HF"}, {"series": "A molecule parts over two of the surface's atoms (the etchant: HF; the surface: amorphous InGaZnO₄ with 6.9 OH per nm²; the atoms to which its halves are drawn: Zn and OH)", "what_changes": "the proton's relay", "here": "H₂O"}, {"series": "A molecule parts over two of the surface's atoms (the etchant: HF; the proton's relay: H₂O; the atoms to which its halves are drawn: a cation and OH)", "what_changes": "the surface and its site", "here": "amorphous InGaZnO₄ with 6.9 OH per nm²; Zn and OH"}], "method": {"slab": "The slab was cut from a glass that the learned potential PET-MAD-S 1.6 quenched from the melt, and that r²SCAN+rVV10 relaxed to zero stress. Its lower part is held, and carries three split water molecules. That potential placed the water, and annealed the slab, and r²SCAN+rVV10 then chose among several forms. For this record DFT relaxed all but the 49 held atoms of the slab's 105 (Ga₁₂In₁₂Zn₁₂H₁₄O₅₅), in a periodic cell of 10.83 by 10.76 Å at 88° (1.16 nm²) that is 27.5 Å high.", "dft": "Plane-wave PAW DFT, with a cutoff of 570 eV (around which the plane waves fade out), the Γ point alone, Gaussian smearing of 0.01 eV and a dipole correction. Each gas is one molecule in a box, at the same cutoff. Structures were converged on r²SCAN+rVV10's own forces, to 0.03 eV/Å unless a doubt says otherwise, by our optimiser, in which a learned potential only chooses the next point. Each energy is then a single point with a search for lower electronic states, magnetic ones included. The values in HSE06-D3(BJ), rev-vdW-DF2, RPBE and ωB97M-V are such single points on r²SCAN+rVV10's structures, and not those methods' own minima or saddles. RPBE has no dispersion term, so can put a state that dispersion binds, as it does a large adsorbed molecule, far too high.", "search": "Paths were searched with the potential PET-MAD (PET-MAD-S 1.6, learned from r²SCAN without spin), with D3(BJ) added. From 10 choices of reacting atoms it relaxed 230 poses with the bonds half made, tried to climb from 30 of them to saddles, and drove the bonds from 16 other starts, and found 19 paths, repeats included. The choices were of these sorts: over two bonded atoms; over two atoms that aren't bonded. 8 of the lowest paths were then tried in DFT. The record gives one that runs downhill from the gas if there is one, and otherwise the lowest, preferring those without side reactions. A lower path, or another reaction altogether, may exist. Any barrier between the gas and the path's start wasn't searched for in DFT. Beside those counts, a second search from 40 new starts, with another learned potential, offered DFT two further paths. The lowest product was also sought by a second search, from new starts.", "zero_point_terms": "They are harmonic, from the vibrations of 20 atoms at and around the reacting bonds, with all the others held.", "warnings": "The optimiser's points go through the program's interface for dynamics, which can warn of a trajectory's energy whenever the search jumps to an unrelated structure. A real change of electronic state at a given structure shows against its single point, and is then listed as a doubt."}, "known_errors": ["This sort of step hasn't been checked against measurements. Where 17 saddles from the same search were set against experiments, mostly for small molecules on silicon and metals, r²SCAN+rVV10's energy from the gas was off by 0.38 eV on average (70% of their mean size), and too low in 16.", "In a random 44 steps with a whole barrier, a harder search from another seed moved that by a mean 0.04 eV (3%), and lowered no highest saddle by over 0.05 eV, but in two it found only a barrier 0.3 or 0.5 eV (5 or 48%) higher. Of eight with a partial or stray path, it lowered one by 1.05 eV (75% of those barriers' mean). Of 11 with no barrier, it gave a saddle in one. ", "Energies are electronic ones, extrapolated to no smearing, with no zero-point, thermal or entropy terms and no spin–orbit coupling. They hold for this slab and coverage, and the slab's size wasn't varied for this case."], "doubts": ["This is one patch of 1.2 nm² of one glass, whose sites differ from each other and from other patches'."], "reacting_bonds": {"mechanism_searched": "The molecule's F goes to Zn. Its H goes to OH, which leaves as H₂O. The proton goes by way of H₂O, which takes it and gives up one of its own.", "site_and_mechanism": "over two atoms that aren't bonded", "bonds_to_form": ["Zn73–F106", "O108–H107", "O100–H109"], "bonds_to_break": ["F106–H107", "O108–H109"], "bonds_free_to_break_or_stay": ["O100–In63", "O100–Zn75"]}, "outcome": "No saddle was found, and the barrier is unknown. The path ran downhill, but from a shallow minimum 0.49 eV above the adsorbed complex, and the way there wasn't calculated. So from that complex this path needs at least that much. Once what leaves is taken away, F106 moves by 1.4 Å and bonds to Zn75. No path with both motions was calculated, and one may rise higher.", "values": [{"quantity": "barrier", "definition": "No saddle was found, in r²SCAN+rVV10. The other methods didn't test that.", "eV": null}, {"quantity": "adsorption energy", "definition": "The energy of the adsorbed complex less that of the reactants apart. It's negative where the gas binds, before it reacts. Only places near the reacting sites were searched.", "eV": {"r²SCAN+rVV10": -1.83, "HSE06-D3(BJ)": -1.75, "rev-vdW-DF2": -1.75, "RPBE": -1.2, "ωB97M-V": -1.6}, "agreement": "The slab's 4 methods with dispersion agree on the sign, and span 0.23 eV, or 13% of r²SCAN+rVV10's value. RPBE, without dispersion, has the same sign as r²SCAN+rVV10.", "zero_point_term_to_add_eV": {"r²SCAN+rVV10": 0.16}}, {"quantity": "reaction energy", "definition": "The energy of the products apart less that of the reactants apart. It's negative where the step releases energy. The surface after was relaxed from this path's end, and may not be in its lowest form.", "eV": {"r²SCAN+rVV10": 0.83, "HSE06-D3(BJ)": 0.89, "rev-vdW-DF2": 0.71, "RPBE": 0.51, "ωB97M-V": 0.88}, "agreement": "The slab's 4 methods with dispersion agree on the sign, and span 0.18 eV, or 22% of r²SCAN+rVV10's value. RPBE, without dispersion, has the same sign as r²SCAN+rVV10.", "zero_point_term_to_add_eV": {"r²SCAN+rVV10": -0.01}}, {"quantity": "reaction energy to the lowest product found", "definition": "The same equation's energy, to the lowest product of a separate search over sites and conformers, which a learned potential proposed and DFT relaxed. No path to that product was calculated. This case's series take this value. Its route or site: over two bonded atoms. In it Zn62 is bonded to O74, O71, F106 and O80; Zn73 is bonded to O69, O80, F106 and O67; F106 is bonded to Zn62 and Zn73.", "eV": {"r²SCAN+rVV10": -0.33, "HSE06-D3(BJ)": -0.27, "rev-vdW-DF2": -0.27, "RPBE": -0.33, "ωB97M-V": -0.31}, "agreement": "The slab's 4 methods with dispersion agree on the sign, and span 0.06 eV, or 18% of r²SCAN+rVV10's value. RPBE, without dispersion, has the same sign as r²SCAN+rVV10."}, {"quantity": "reaction energy before anything leaves", "definition": "The energy of the path's end less that of the reactants apart.", "eV": {"r²SCAN+rVV10": -1.59, "HSE06-D3(BJ)": -1.4, "rev-vdW-DF2": -1.51, "RPBE": -0.86, "ωB97M-V": -1.36}, "agreement": "The slab's 4 methods with dispersion agree on the sign, and span 0.23 eV, or 14% of r²SCAN+rVV10's value. RPBE, without dispersion, has the same sign as r²SCAN+rVV10.", "zero_point_term_to_add_eV": {"r²SCAN+rVV10": 0.22}}, {"quantity": "desorption energy of what leaves", "definition": "The energy of the products apart less that of the path's end. It includes the surface's relaxation afterwards, and no barrier to it was searched for. In r²SCAN+rVV10 its surface after the step lies 1.16 eV above the lowest product found, so a better way to the gas may need up to that much less.", "eV": {"r²SCAN+rVV10": 2.42, "HSE06-D3(BJ)": 2.28, "rev-vdW-DF2": 2.22, "RPBE": 1.36, "ωB97M-V": 2.24}, "agreement": "The slab's 4 methods with dispersion agree on the sign, and span 0.20 eV, or 8% of r²SCAN+rVV10's value. RPBE, without dispersion, has the same sign as r²SCAN+rVV10.", "zero_point_term_to_add_eV": {"r²SCAN+rVV10": -0.23}}], "notes": ["DFT's first path began at -1.33 eV from the reactants apart in r²SCAN+rVV10, had no saddle, and left the barrier unknown. It then tried the proposed paths that have saddles. That gave a path whose saddles and end reach -1.26 eV, and whose reaction energy, with any further reactions, is +0.23 eV. It was less sound or not clearly better, so this record gives the first. The first's reaction energy, with any further reactions, is +0.83 eV."], "states": {"about": "All of these are r²SCAN+rVV10's, unless a key names another method. An atom's number is its place in the cell, and a bonded neighbour is any atom within about 1.3 times the sum of the covalent radii, which at a saddle can be a mere contact. Energies count from the surface before the step, with any arriving gas far away. Stiff vibrations are the harmonic ones above 1300 cm⁻¹, of the atoms around the reacting bonds alone. A slab's gap and edges are those of the whole thin slab at its k-points, surface states and underside included, so they aren't the material's own. Where a molecule has no bound empty level, its LUMO is a state of its box. The dipole is the whole cell's, and is positive where its positive end is on top.", "in_order": [{"state": "the surface before the step", "is": "a minimum", "lengths_Å": {"O100–In63": 2.1, "O100–Zn75": 2.16}, "stiff_vibrations_per_cm": [3726], "bonded_neighbours_Å": {"In63": "O68 2.05, O100 2.10, O82 2.11, O76 2.21, O72 2.23", "Zn73": "O69 1.88, O80 1.93, O94 2.00, O67 2.12", "Zn75": "O68 1.94, O61 1.98, O80 2.06, O100 2.16, O49 2.19", "O100": "H101 0.97, In63 2.10, Zn75 2.16"}, "bader_charges_e": {"In63": 1.98, "Zn73": 1.31, "Zn75": 1.35, "O100": -1.25}, "gap_eV": {"r²SCAN+rVV10": 1.91, "HSE06-D3(BJ)": 3.06}, "band_edges_from_the_vacuum_eV": {"r²SCAN+rVV10": {"highest_filled": -5.87, "lowest_empty": -3.96}, "HSE06-D3(BJ)": {"highest_filled": -6.7, "lowest_empty": -3.64}}, "dipole_e_Å": -0.32}, {"state": "the first arriving gas", "is": "a molecule of HF", "lengths_Å": {"F106–H107": 0.92}, "stiff_vibrations_per_cm": [4095], "bonded_neighbours_Å": {"F106": "H107 0.92", "H107": "F106 0.92"}, "bader_charges_e": {"F106": -0.72, "H107": 0.72}, "homo_lumo_gap_eV": {"r²SCAN+rVV10": 9.73, "HSE06-D3(BJ)": 10.74}}, {"state": "the second arriving gas", "is": "a molecule of H₂O", "lengths_Å": {"O108–H109": 0.96}, "stiff_vibrations_per_cm": [1643, 3811, 3912], "bonded_neighbours_Å": {"O108": "H109 0.96, H110 0.96", "H109": "O108 0.96"}, "bader_charges_e": {"O108": -1.14, "H109": 0.57}, "homo_lumo_gap_eV": {"r²SCAN+rVV10": 7.22, "HSE06-D3(BJ)": 7.97}}, {"state": "the adsorbed complex", "is": "a minimum off the path, the lowest that was found with the gas whole, which may lie at another site", "energy_eV": -1.83, "lengths_Å": {"O108–H107": 1.25, "F106–H107": 1.1, "O108–H109": 0.99, "F106–H105": 1.63, "H110–O66": 1.63}, "stiff_vibrations_per_cm": [1421, 1502, 1751, 3138, 3216, 3722], "bonded_neighbours_Å": {"O66": "H102 0.96, Ga81 1.81", "H105": "O76 0.99", "F106": "H107 1.10", "H107": "F106 1.10, O108 1.25", "O108": "H109 0.99, H110 1.00, H107 1.25", "H109": "O108 0.99", "H110": "O108 1.00"}, "bader_charges_e": {"O66": -1.24, "H105": 0.65, "F106": -0.8, "H107": 0.7, "O108": -1.27, "H109": 0.65, "H110": 0.66, "sum over the atoms from the gas": -0.05}, "gap_eV": {"r²SCAN+rVV10": 1.83, "HSE06-D3(BJ)": 2.97}, "dipole_e_Å": -0.39}, {"state": "the path's start", "is": "a minimum", "energy_eV": -1.33, "lengths_Å": {"Zn73–F106": 2.4, "O108–H107": 1.46, "O100–H109": 1.7, "F106–H107": 0.99, "O108–H109": 0.99, "O100–In63": 2.11, "O100–Zn75": 2.32}}, {"state": "the path's end", "is": "a minimum", "energy_eV": -1.59, "lengths_Å": {"Zn73–F106": 1.96, "O108–H107": 0.99, "O100–H109": 1.03, "F106–H107": 1.63, "O108–H109": 1.5, "O100–In63": 2.15, "O100–Zn75": 3.59}, "stiff_vibrations_per_cm": [1666, 1744, 2478, 3242, 3351, 3454], "bonded_neighbours_Å": {"In63": "O68 2.04, O82 2.09, O100 2.15, O72 2.18, O76 2.22", "Zn73": "O69 1.89, O94 2.00, O80 2.12, F106 1.96", "Zn75": "O68 1.89, O61 1.93, O80 2.01, O49 2.03", "O100": "H101 0.99, H109 1.03, In63 2.15", "F106": "Zn73 1.96", "H107": "O108 0.99", "O108": "H110 0.98, H107 0.99", "H109": "O100 1.03"}, "bader_charges_e": {"In63": 2.0, "Zn73": 1.38, "Zn75": 1.31, "O100": -1.27, "F106": -0.8, "H107": 0.64, "O108": -1.26, "H109": 0.66}, "gap_eV": {"r²SCAN+rVV10": 2.18, "HSE06-D3(BJ)": 3.33}, "dipole_e_Å": -0.76, "other_bonds_since_the_reactants": "O67–Zn73 parted"}, {"state": "the surface after the step", "is": "a minimum", "lengths_Å": {"Zn73–F106": 1.96}, "bonded_neighbours_Å": {"In63": "O68 1.97, O82 2.05, O72 2.09, O76 2.18", "Zn73": "O69 1.89, O94 1.95, O80 2.10, F106 1.96", "Zn75": "O68 1.94, O61 2.02, O80 2.04, O49 2.14, F106 2.03", "F106": "Zn73 1.96, Zn75 2.03"}, "bader_charges_e": {"In63": 1.9, "Zn73": 1.36, "Zn75": 1.37, "F106": -0.78}, "gap_eV": {"r²SCAN+rVV10": 2.06, "HSE06-D3(BJ)": 3.22}, "band_edges_from_the_vacuum_eV": {"r²SCAN+rVV10": {"highest_filled": -6.57, "lowest_empty": -4.51}, "HSE06-D3(BJ)": {"highest_filled": -7.43, "lowest_empty": -4.21}}, "dipole_e_Å": -0.7, "other_bonds_since_the_reactants": "Zn75–F106 formed, and Ga51–O68 and O67–Zn73 parted"}, {"state": "the first leaving gas", "is": "a molecule of H₂O", "lengths_Å": {"O100–H109": 0.96}, "stiff_vibrations_per_cm": [1642, 3812, 3913], "bonded_neighbours_Å": {"O100": "H101 0.96, H109 0.96", "H109": "O100 0.96"}, "bader_charges_e": {"O100": -1.14, "H109": 0.57}, "homo_lumo_gap_eV": {"r²SCAN+rVV10": 7.22, "HSE06-D3(BJ)": 7.97}}, {"state": "the second leaving gas", "is": "a molecule of H₂O", "lengths_Å": {"O108–H107": 0.96}, "stiff_vibrations_per_cm": [1643, 3810, 3912], "bonded_neighbours_Å": {"H107": "O108 0.96", "O108": "H107 0.96, H110 0.96"}, "bader_charges_e": {"H107": 0.57, "O108": -1.14}, "homo_lumo_gap_eV": {"r²SCAN+rVV10": 7.22, "HSE06-D3(BJ)": 7.97}}]}, "structures": {"about": "Positions in Å of the reacting groups and the atoms that hold them, with the vacuum along +z. The minima and saddles are r²SCAN+rVV10's. The slab is periodic in its plane, so two bonded atoms may be printed a cell apart.", "the path's start": "O49 2.76 -0.64 13.31; O61 2.54 -2.10 15.61; In63 1.50 2.58 16.07; O67 -2.84 -2.65 16.00; O68 1.61 1.32 14.46; O69 -0.82 -4.10 16.96; O72 0.98 4.06 14.50; Zn73 -0.76 -2.25 16.57; Zn75 1.55 -0.49 15.10; O76 3.63 3.16 16.27; O80 -0.37 -1.17 14.90; O82 0.98 4.31 17.14; O94 -1.08 -0.49 17.41; O100 1.45 0.73 17.07; H101 0.60 0.47 17.48; F106 1.10 -2.38 18.08; H107 1.92 -1.85 18.25; O108 3.06 -0.94 18.36; H109 2.62 -0.17 17.92; H110 3.92 -1.06 17.91", "the path's end": "O49 2.73 -0.59 13.30; O61 2.36 -2.20 15.50; In63 1.42 2.76 16.13; O67 -3.10 -2.43 16.40; O68 1.50 1.28 14.73; O69 -0.89 -3.95 16.89; O72 0.92 4.10 14.49; Zn73 -0.55 -2.09 16.81; Zn75 1.46 -0.60 14.89; O76 3.59 3.20 16.28; O80 -0.47 -1.16 14.91; O82 0.96 4.56 17.08; O94 -1.02 -0.26 17.46; O100 1.15 1.45 17.81; H101 0.35 0.86 17.75; F106 1.19 -2.04 17.71; H107 2.39 -1.01 18.15; O108 2.99 -0.24 18.20; H109 1.95 0.82 17.96; H110 3.72 -0.42 17.56"}, "run_times": ["search for the step's paths with the learned potential PET-MAD and D3(BJ) (110 atoms): 5,152 s on 16 vCPUs (AMD EPYC).", "starts for a second search with the learned potential PET-MAD and D3(BJ) (110 atoms): 220 s on 8 vCPUs (Intel Xeon).", "searches for saddles and their ends with a learned potential, and not DFT (110 atoms): 66 s on one shared H100.", "single points on a second search's paths with the learned potential PET-MAD and D3(BJ) (110 atoms): 416 s on 4 vCPUs (AMD EPYC).", "r²SCAN+rVV10 relaxation, with the learned potential PET-MAD choosing the steps, 15 runs (104 to 110 atoms): 44 to 205 s each on 16 vCPUs (AMD EPYC, Intel Xeon, Intel Xeon 6975P-C).", "r²SCAN+rVV10 single point, with a search for lower electronic states, 20 runs (104 to 110 atoms): 49 to 230 s each on 16 vCPUs (AMD EPYC, Intel Xeon).", "r²SCAN+rVV10 relaxation of a molecule in the DFT code, with the learned potential PET-MAD choosing the steps, 6 runs (2 to 3 atoms): 11 to 42 s each on 8 vCPUs (AMD EPYC, Intel Xeon).", "r²SCAN+rVV10 single point of a molecule in the DFT code, with a search for lower electronic states, 6 runs (2 to 3 atoms): 12 to 24 s each on 8 vCPUs (AMD EPYC).", "r²SCAN+rVV10 search for saddles and their ends in the DFT code, with the learned potential PET-MAD choosing the steps, 2 runs (110 atoms): 997 to 2,480 s each on 16 vCPUs (AMD EPYC, Intel Xeon).", "search for the lowest product with the learned potential PET-MAD and D3(BJ), 2 runs (107 to 110 atoms): 429 to 697 s each on 16 vCPUs (AMD EPYC).", "first guesses at the step's saddles with the learned potential PET-MAD and D3(BJ) (107 atoms): 215 s on 16 vCPUs (Intel Xeon).", "relaxations with a learned potential, and not DFT (104 atoms): 24 s on one shared H100.", "checks of the proposed structures with the learned potential PET-MAD and D3(BJ) (107 atoms): 43 s on 8 vCPUs (AMD EPYC).", "relaxations with the learned potential PET-MAD and D3(BJ) (104 atoms): 134 s on 8 vCPUs (AMD EPYC).", "rev-vdW-DF2 single point, with a search for lower electronic states, 2 runs (104 to 105 atoms): 33 to 55 s each on 16 vCPUs (AMD EPYC, Intel Xeon).", "RPBE single point, with a search for lower electronic states, 2 runs (104 to 105 atoms): 26 to 57 s each on 16 vCPUs (AMD EPYC).", "HSE06-D3(BJ) single point, with a search for lower electronic states, 2 runs (104 to 105 atoms): 13 s each on one H200.", "ωB97M-V single point, with a search for lower electronic states, 2 runs (104 to 105 atoms): 22 to 23 s each on one H200.", "rev-vdW-DF2 single point of a molecule in the DFT code, with a search for lower electronic states, 6 runs (2 to 3 atoms): 9 to 23 s each on 8 vCPUs (AMD EPYC).", "RPBE single point of a molecule in the DFT code, with a search for lower electronic states, 6 runs (2 to 3 atoms): 6 to 13 s each on 8 vCPUs (AMD EPYC, Intel Xeon).", "HSE06-D3(BJ) single point of a molecule in the DFT code, with a search for lower electronic states, 6 runs (2 to 3 atoms): 10 to 24 s each on 8 vCPUs (AMD EPYC).", "ωB97M-V single point of a molecule in the DFT code, with a search for lower electronic states, 6 runs (2 to 3 atoms): 30 to 66 s each on 8 vCPUs (AMD EPYC).", "rev-vdW-DF2 single points on 3 structures in the DFT code, with a search for lower electronic states (110 atoms): 198 s on 16 vCPUs (AMD EPYC).", "RPBE single points on 3 structures in the DFT code, with a search for lower electronic states (110 atoms): 160 s on 16 vCPUs (Intel Xeon).", "HSE06-D3(BJ) single points on 3 structures in the DFT code, with a search for lower electronic states (110 atoms): 38 s on one H200.", "ωB97M-V single points on 3 structures in the DFT code, with a search for lower electronic states (110 atoms): 72 s on one H200.", "r²SCAN+rVV10 force constants by finite differences in the DFT code, 7 runs (104 to 110 atoms): 754 to 1,266 s each on 16 vCPUs (AMD EPYC, Intel Xeon).", "r²SCAN+rVV10 force constants by finite differences in the DFT code, 6 runs (2 to 3 atoms): 25 to 84 s each on 8 vCPUs (AMD EPYC).", "rev-vdW-DF2 single points on 4 structures in the DFT code, with a search for lower electronic states (110 atoms): 239 s on 16 vCPUs (Intel Xeon).", "RPBE single points on 4 structures in the DFT code, with a search for lower electronic states (110 atoms): 169 s on 16 vCPUs (AMD EPYC).", "HSE06-D3(BJ) single points on 4 structures in the DFT code, with a search for lower electronic states (110 atoms): 62 s on one H100.", "ωB97M-V single points on 4 structures in the DFT code, with a search for lower electronic states (110 atoms): 104 s on one H200."]}